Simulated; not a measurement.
{"formula": "Y2ZnCrO6", "space_group": "P-1", "property": "band gap", "method": {"name": "HSE06, without phonons or spin–orbit coupling", "program": "dft", "known_error": "In our tests on 44 magnetic insulators of 3d metals, HSE06 missed the measured gap, mostly an edge of absorption, by 0.7 eV on average, and was usually too wide."}, "notes": ["The least direct gap is taken within one spin.", "Coordinates of k are in the reciprocal axes of the conventional cell.", "The remaining notes are on the crystal's structure and ground state.", "r²SCAN+U can choose the wrong magnetic order, or give one to a crystal that really has none.", "With a U, an order of the d orbitals can distort a crystal far more than it really does."], "values": {"band_gap_eV": 2.26, "gap_type": "indirect", "valence_top_at": "zone-boundary point k = (0.5, 0, −0.5)", "conduction_bottom_at": "zone-boundary point k = (0, 0.5, −0.5)", "least_direct_gap_eV": 2.31, "least_direct_gap_at": "zone-boundary point k = (0, 0.5, −0.5)", "sizes_of_the_largest_moments_within_atomic_spheres_μB": {"Cr": 1.68}}, "structure": {"cell": {"a": 5.354, "b": 5.363, "c": 5.389, "alpha": 90.97, "beta": 119.02, "gamma": 118.95}, "sites": [["Y", "2i", 0.498, 0.2461, 0.7239], ["Zn", "1a", 0, 0, 0], ["Cr", "1g", 0, 0.5, 0.5], ["O", "2i", 0.1272, 0.8141, 0.3229], ["O", "2i", 0.137, 0.3285, 0.3266], ["O", "2i", 0.4632, 0.7378, 0.8458]], "relaxed_in": "r²SCAN+U (U = 1 eV on Cr)", "starting_structure": "a guess, made by putting other elements into a known structure and scaling its cell"}, "ground_state": {"method": "r²SCAN+U", "program": "dft", "energy_above_hull_meV_per_atom": 85, "band_gap_eV": 0.7, "magnetic_order": "ferromagnetic", "kind_of_order_is_decided_in_this_method": false}, "notes_on_the_results": {"notes": ["Both edges belong to the majority spin.", "The remaining notes are on the crystal's structure and ground state.", "The crystal's relaxation began in space group R-3 with 10 atoms in the primitive cell, and didn't keep that symmetry."]}, "run_times": {"this_property": ["HSE06 single point with band energies (10 atoms, 4×4×4 k-mesh, bands at 1 k-point, spin-polarised): 44 s on 16 vCPUs (AMD EPYC)."]}}